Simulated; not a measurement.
{"formula": "C10H20N2O2", "space_group": "P-1", "property": "electric field gradients and quadrupole couplings", "method": {"name": "r²SCAN+rVV10", "program": "dft", "known_error": "In our tests on 74 crystals, 83 quadrupole couplings of various elements lay typically 10% from the measured ones, and within 25% four times in five, though small ones can be far off."}, "notes": ["The gradients are for atoms at rest. Vzz is the tensor's principal value of largest size. A coupling is the size of eQVzz/h, for the isotope's tabulated quadrupole moment Q (Stone, IAEA, INDC(NDS)-0833, 2021). A site's number counts its element's sites in the structure's order.", "Our tests had no ²H, and no ¹⁴N in a molecule. Where water or a CH₃, NH₃ or NH₄ group turns, a measured coupling is an average, and can be far smaller.", "The remaining notes are on the crystal's structure and ground state.", "In a crystal of molecules, the gap in r²SCAN+rVV10 was typically 35 to 45% narrower than by G₀W₀ in our tests."], "caution": "Some of these results are doubtful; see the notes after them.", "structure": {"cell": {"a": 4.637, "b": 9.429, "c": 12.887, "alpha": 79.19, "beta": 90.67, "gamma": 82.84}, "sites": [["C", "2i", 0.0387, 0.3657, 0.1668], ["C", "2i", 0.031, 0.4491, 0.3419], ["C", "2i", 0.0776, 0.8066, 0.9431], ["C", "2i", 0.1307, 0.6216, 0.7339], ["C", "2i", 0.4716, 0.8049, 0.4496], ["C", "2i", 0.4847, 0.7881, 0.2586], ["C", "2i", 0.3552, 0.1898, 0.8453], ["C", "2i", 0.3582, 0.165, 0.6509], ["C", "2i", 0.499, 0.7463, 0.0725], ["C", "2i", 0.3116, 0.0052, 0.6774], ["H", "2i", 0.0875, 0.5459, 0.5858], ["H", "2i", 0.1046, 0.4713, 0.1319], ["H", "2i", 0.0607, 0.5603, 0.3052], ["H", "2i", 0.1754, 0.7297, 0.6952], ["H", "2i", 0.2348, 0.2872, 0.1846], ["H", "2i", 0.2085, 0.9336, 0.0433], ["H", "2i", 0.2465, 0.3891, 0.3646], ["H", "2i", 0.2581, 0.8711, 0.4396], ["H", "2i", 0.2668, 0.8501, 0.246], ["H", "2i", 0.1331, 0.2453, 0.8329], ["H", "2i", 0.1445, 0.2315, 0.637], ["H", "2i", 0.3066, 0.6094, 0.9489], ["H", "2i", 0.3411, 0.5567, 0.7583], ["H", "2i", 0.4803, 0.064, 0.3014], ["H", "2i", 0.1678, 0.9825, 0.7433], ["H", "2i", 0.2149, 0.9725, 0.6092], ["H", "2i", 0.4577, 0.6728, 0.282], ["H", "2i", 0.4366, 0.6905, 0.4697], ["H", "2i", 0.3477, 0.0738, 0.8741], ["H", "2i", 0.5859, 0.8315, 0.5166], ["O", "2i", 0.1282, 0.0982, 0.0922], ["O", "2i", 0.4195, 0.3764, 0.9436], ["N", "2i", 0.1364, 0.6798, 0.9118], ["N", "2i", 0.263, 0.8342, 0.0215]], "relaxed_in": "r²SCAN+rVV10", "starting_structure": "a measured one from the Crystallography Open Database"}, "values": {"sites": {"C1": {"Vzz_1e21_V_per_m2": 3.12, "asymmetry": 0.32}, "C2": {"Vzz_1e21_V_per_m2": 0.37, "asymmetry": 0.33}, "C3": {"Vzz_1e21_V_per_m2": 2.3, "asymmetry": 0.72}, "C4": {"Vzz_1e21_V_per_m2": -0.62, "asymmetry": 0.6}, "C5": {"Vzz_1e21_V_per_m2": 0.3, "asymmetry": 0.27}, "C6": {"Vzz_1e21_V_per_m2": 0.83, "asymmetry": 0.56}, "C7": {"Vzz_1e21_V_per_m2": -0.83, "asymmetry": 0.81}, "C8": {"Vzz_1e21_V_per_m2": -0.41, "asymmetry": 0.3}, "C9": {"Vzz_1e21_V_per_m2": 3.89, "asymmetry": 0.63}, "C10": {"Vzz_1e21_V_per_m2": 0.43, "asymmetry": 0.79}, "H1": {"Vzz_1e21_V_per_m2": 2.82, "asymmetry": 0.02, "isotope": "2H", "quadrupole_coupling_size_MHz": 0.195, "highest_NQR_line_MHz": 0.147}, "H2": {"Vzz_1e21_V_per_m2": 2.68, "asymmetry": 0.07, "isotope": "2H", "quadrupole_coupling_size_MHz": 0.185, "highest_NQR_line_MHz": 0.142}, "H3": {"Vzz_1e21_V_per_m2": 2.82, "asymmetry": 0.02, "isotope": "2H", "quadrupole_coupling_size_MHz": 0.195, "highest_NQR_line_MHz": 0.147}, "H4": {"Vzz_1e21_V_per_m2": 2.75, "asymmetry": 0.02, "isotope": "2H", "quadrupole_coupling_size_MHz": 0.19, "highest_NQR_line_MHz": 0.144}, "H5": {"Vzz_1e21_V_per_m2": 2.71, "asymmetry": 0.05, "isotope": "2H", "quadrupole_coupling_size_MHz": 0.188, "highest_NQR_line_MHz": 0.143}, "H6": {"Vzz_1e21_V_per_m2": 2.62, "asymmetry": 0.24, "isotope": "2H", "quadrupole_coupling_size_MHz": 0.181, "highest_NQR_line_MHz": 0.147}, "H7": {"Vzz_1e21_V_per_m2": 2.8, "asymmetry": 0.02, "isotope": "2H", "quadrupole_coupling_size_MHz": 0.194, "highest_NQR_line_MHz": 0.146}, "H8": {"Vzz_1e21_V_per_m2": 2.78, "asymmetry": 0.02, "isotope": "2H", "quadrupole_coupling_size_MHz": 0.192, "highest_NQR_line_MHz": 0.145}, "H9": {"Vzz_1e21_V_per_m2": 2.69, "asymmetry": 0.04, "isotope": "2H", "quadrupole_coupling_size_MHz": 0.186, "highest_NQR_line_MHz": 0.141}, "H10": {"Vzz_1e21_V_per_m2": 2.77, "asymmetry": 0.02, "isotope": "2H", "quadrupole_coupling_size_MHz": 0.192, "highest_NQR_line_MHz": 0.145}, "H11": {"Vzz_1e21_V_per_m2": 2.67, "asymmetry": 0.01, "isotope": "2H", "quadrupole_coupling_size_MHz": 0.185, "highest_NQR_line_MHz": 0.139}, "H12": {"Vzz_1e21_V_per_m2": 3.2, "asymmetry": 0.17, "isotope": "2H", "quadrupole_coupling_size_MHz": 0.221, "highest_NQR_line_MHz": 0.175}, "H13": {"Vzz_1e21_V_per_m2": 2.73, "asymmetry": 0.03, "isotope": "2H", "quadrupole_coupling_size_MHz": 0.189, "highest_NQR_line_MHz": 0.143}, "H14": {"Vzz_1e21_V_per_m2": 2.76, "asymmetry": 0.03, "isotope": "2H", "quadrupole_coupling_size_MHz": 0.191, "highest_NQR_line_MHz": 0.144}, "H15": {"Vzz_1e21_V_per_m2": 2.75, "asymmetry": 0.02, "isotope": "2H", "quadrupole_coupling_size_MHz": 0.19, "highest_NQR_line_MHz": 0.144}, "H16": {"Vzz_1e21_V_per_m2": 2.81, "asymmetry": 0.03, "isotope": "2H", "quadrupole_coupling_size_MHz": 0.194, "highest_NQR_line_MHz": 0.147}, "H17": {"Vzz_1e21_V_per_m2": 2.72, "asymmetry": 0.03, "isotope": "2H", "quadrupole_coupling_size_MHz": 0.188, "highest_NQR_line_MHz": 0.142}, "H18": {"Vzz_1e21_V_per_m2": 2.8, "asymmetry": 0.02, "isotope": "2H", "quadrupole_coupling_size_MHz": 0.194, "highest_NQR_line_MHz": 0.146}, "H19": {"Vzz_1e21_V_per_m2": 2.73, "asymmetry": 0.03, "isotope": "2H", "quadrupole_coupling_size_MHz": 0.189, "highest_NQR_line_MHz": 0.143}, "H20": {"Vzz_1e21_V_per_m2": 2.81, "asymmetry": 0.02, "isotope": "2H", "quadrupole_coupling_size_MHz": 0.194, "highest_NQR_line_MHz": 0.147}, "O1": {"Vzz_1e21_V_per_m2": -12.4, "asymmetry": 0.79, "isotope": "17O", "quadrupole_coupling_size_MHz": 7.67, "highest_NQR_line_MHz": 2.1}, "O2": {"Vzz_1e21_V_per_m2": -15.5, "asymmetry": 0.13, "isotope": "17O", "quadrupole_coupling_size_MHz": 9.57, "highest_NQR_line_MHz": 2.86}, "N1": {"Vzz_1e21_V_per_m2": -7.33, "asymmetry": 0.43, "Vzz_axis": "at 88° to the line to its nearest atom, an H", "isotope": "14N", "quadrupole_coupling_size_MHz": 3.62, "highest_NQR_line_MHz": 3.11}, "N2": {"Vzz_1e21_V_per_m2": -6.47, "asymmetry": 0.52, "Vzz_axis": "at 90° to the line to its nearest atom, an H", "isotope": "14N", "quadrupole_coupling_size_MHz": 3.2, "highest_NQR_line_MHz": 2.81}}}, "ground_state": {"method": "r²SCAN+rVV10", "program": "dft", "energy_above_hull_meV_per_atom": 69, "magnetic_order": "none"}, "notes_on_the_results": {"notes": ["By Löwdin's projections, N1's p orbital along the axis of Vzz holds 1.60 electrons, and the two across it 1.24 each on average; N2's p orbital along the axis of Vzz holds 1.58 electrons, and the two across it 1.25 each on average. These counts move charge from anions to cations, so they compare only between sites with like neighbours, and to about 0.03 electron. In our tests such counts followed large changes of a gradient, but not always those of about 10%.", "Where the asymmetry is near 1, Vzz's sign and axis say little.", "The remaining notes are on the crystal's structure and ground state.", "The crystal's relaxation moved far from the starting structure.", "Its volume ends 13% smaller and its cell's a ends 10% shorter than in the measured structure from which it began. The calculation leaves out thermal and zero-point expansion."]}, "run_times": {"this_property": ["r²SCAN+rVV10 single point with electric field gradients (68 atoms, 96 k-points): 30 s on 16 vCPUs (Intel Xeon).", "r²SCAN+rVV10 single point (68 atoms, 96 k-points): 41 s on 16 vCPUs (Intel Xeon).", "Together these used 19 vCPU-minutes."]}}